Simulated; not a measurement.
{"formula": "CuBS2", "space_group": "I-42d", "property": "self-trapping of a carrier as a small polaron", "of": {"carrier": "electron"}, "method": {"name": "r²SCAN supercell at one k-point, searched from several distortions in PBEsol, with the carrier's self-interaction avoided by taking its energy from an orbital of the distorted, neutral cell and its forces from a run with a twentieth of it", "program": "VASP 6.6.1, with our DFT code for the permittivities", "known_error": "In 34 cases in oxides and halides, of which only three were free holes, it agreed with measurement on whether a carrier traps itself."}, "notes": ["A starting distortion around a single atom was calculated for B and Cu, and for no other element.", "The remaining notes are on the crystal's structure and ground state.", "r²SCAN puts Cu's and Ag's filled d levels too high, so such a compound's gap is typically 0.6 to 1.1 eV too narrow, and can close."], "structure": {"cell": {"a": 4.988, "c": 9.042}, "sites": [["Cu", "4a", 0, 0, 0], ["B", "4b", 0, 0, 0.5], ["S", "8d", 0.303, 0.25, 0.125]], "relaxed_in": "r²SCAN", "starting_structure": "a calculated one from the Materials Project"}, "values": {"trapping_energy_eV": 0.0}, "ground_state": {"method": "r²SCAN", "program": "our DFT code", "energy_above_hull_meV_per_atom": 0, "magnetic_order": "none"}, "notes_on_the_results": {"notes": ["The supercell has 64 atoms, and its images lie 10.0 Å apart. In that cell, at one mean-value k-point, away from Γ, VASP relaxed three starting distortions with PBEsol, in which none bound the electron, and then the likeliest of them with r²SCAN. In r²SCAN, at that k-point, the undistorted cell's lowest empty orbital is 49% on Cu, 32% on B and 19% on S, counting only what lies within spheres about the atoms, which would miss much of it if it is s-like.", "No self-trapped electron was found. From the likeliest starting structure it spread too far to count as localised in both functionals, even when the forces that it exerts on the atoms were artificially increased. So the trapping energy is given as 0. A large polaron, wider than the cell, isn't ruled out."]}, "run_times": {"this_property": ["Our DFT code, r²SCAN single point (8 atoms, 75 k-points): 4 s on 4 vCPUs (AMD EPYC).", "Our DFT code, r²SCAN DFPT Γ-point phonons, permittivity and Born charges with their ground state (8 atoms, 128 k-points, 128-point k-mesh for the density and further k-points of its own for the field's response): 12 s on 16 vCPUs (AMD EPYC)."]}}